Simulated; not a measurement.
{"formula": "Fr2NbCl6", "space_group": "Fm-3m", "property": "band gap", "method": {"name": "HSE06, without phonons or spin–orbit coupling", "program": "dft", "known_error": "In our one test on a magnet of a 4d or 5d metal HSE06's gap was about 2 eV wider than the measured one, and in 44 magnetic insulators of 3d metals it missed by 0.7 eV on average."}, "notes": ["The least direct gap is taken within one spin.", "HSE06's band edges were sought on its k-mesh, at points where the ground state's bands lie at or near their edges, and where its own levels pointed to a narrower gap. So a place that symmetry doesn't fix is usually taken from those bands, and is only rough.", "Spin–orbit coupling, which is left out, may change this gap.", "An atomic sphere holds only a third to three quarters of a 4d or 5d ion's spin.", "Coordinates of k are in the reciprocal axes of the conventional cell.", "The remaining notes are on the crystal's structure and ground state.", "Nearly all the compounds of Fr from which the hull is built are copies of like elements' compounds, so a missing competing phase is likelier than usual.", "r²SCAN+rVV10 can choose the wrong magnetic order, or give one to a crystal that really has none."], "caution": "The crystal's structure or ground state is in some doubt; see the notes after the results.", "structure": {"cell": {"a": 10.376}, "sites": [["Fr", "8c", 0.25, 0.25, 0.25], ["Nb", "4a", 0, 0, 0], ["Cl", "24e", 0.234, 0, 0]], "relaxed_in": "r²SCAN+rVV10", "starting_structure": "a guess, made by putting other elements into another crystal's structure, with its cell estimated from like compounds, by learned potentials and a fit to DFT's volumes"}, "values": {"band_gap_eV": 1.65, "gap_type": "indirect", "valence_top_at": "near k = (0.77, 0.53, 0.07)", "conduction_bottom_at": "Γ", "least_direct_gap_eV": 1.7, "least_direct_gap_at": "near k = (0.61, 0.27, 0.27)", "band_gap_with_spin_orbit_eV": null, "sizes_of_the_largest_moments_within_atomic_spheres_μB": {"Nb": 0.65}}, "ground_state": {"method": "r²SCAN+rVV10", "program": "dft", "energy_above_hull_meV_per_atom": 0, "band_gap_eV": 0.48, "band_gap_with_spin_orbit_eV": 0.47, "magnetic_order": "ferromagnetic"}, "notes_on_the_results": {"notes": ["Both edges belong to the majority spin.", "HSE06 with spin–orbit coupling isn't set up here for magnets. The change that the coupling makes in r²SCAN+rVV10 would leave a gap of 1.65 eV, but what it does to this partly filled shell there needn't hold in HSE06.", "The remaining notes are on the crystal's structure and ground state.", "A distortion to a lower symmetry strains the crystal by up to 0.5% and shifts atoms by up to 0.02 Å, which is averaged out in the structure that is given."]}, "run_times": {"this_property": ["HSE06 single point with band energies (9 atoms, 3×3×3 k-mesh, bands at 5 k-points, spin-polarised): 14 s on 16 vCPUs (AMD EPYC)."]}}